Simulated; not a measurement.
{"formula": "TlIO2Cl2", "space_group": "Cmcm", "property": "relaxed structure and formation energy", "method": {"name": "r²SCAN+rVV10", "program": "our DFT code", "known_error": "On crystals of molecules or chains in our tests, it missed measured formation enthalpies by 0.07 eV per atom and volumes by 3% on average. Its competing phases and elements may have used any of our builds. Put on one zero, their energies agreed within 0.13 meV per atom in nine of ten, but about one magnetic run in fifty ended in another state."}, "notes": ["A learned potential took the relaxation's first steps, and DFT finished it. No distortion of lower symmetry was looked for, except any that an order of spins or orbitals brings, so the crystal may be unstable against one.", "The values with spin–orbit coupling rest on a further run, with no atom moved. All the others leave it out. In our tests on six compounds, our DFT code and VASP differed by 0.01 eV per atom on average in the coupling's effect on the formation energy.", "The hull is built from a list of measured and predicted phases of these elements, in the same method. Most of those were relaxed by a learned potential and then loosely by DFT, which in a few left the potential's cell as it was.", "Without spin–orbit coupling, which lowers free atoms of Tl, Pb, Bi and Po, the cohesive energy is too high.", "Our list of phases has no other structure of this formula, so none was compared.", "The gap of a halide in r²SCAN+rVV10 is typically 25 to 35% too narrow, by our tests."], "structure": {"cell": {"a": 10.042, "b": 8.009, "c": 7.537}, "sites": [["Tl", "4a", 0, 0, 0], ["I", "4c", 0, 0.4725, 0.25], ["Cl", "8g", 0.2468, 0.0018, 0.25], ["O", "8f", 0, 0.33, 0.0661]], "relaxed_in": "r²SCAN+rVV10", "before_relaxation": {"source": "a calculated one from the Open Quantum Materials Database", "space_group": "Cmcm", "cell": {"a": 9.915, "b": 8.026, "c": 7.695}, "sites": [["Tl", "4a", 0, 0, 0], ["I", "4c", 0, 0.4708, 0.25], ["Cl", "8g", 0.2434, 0.0026, 0.25], ["O", "8f", 0, 0.3286, 0.0667]]}}, "values": {"formation_energy_eV_per_atom": -0.549, "energy_above_hull_meV_per_atom": 117, "cohesive_energy_eV_per_atom": 2.57, "band_gap_eV": 1.54, "gap_is_direct": false, "least_direct_gap_eV": 2.07, "density_g_per_cm3": 4.76, "volume_Å3_per_atom": 25.26, "magnetic_order": "none", "formation_energy_with_spin_orbit_eV_per_atom": -0.509, "band_gap_with_spin_orbit_eV": 1.45, "least_direct_gap_with_spin_orbit_eV": 1.97, "dimensions_of_bonding": 1, "is_polar": false, "nearest_neighbours_Å": {"I–O": 1.8, "I–Cl": 2.55, "Tl–O": 2.69}, "neighbours": {"Tl": "2 O at 2.69 Å (180° apart) and 4 Cl at 3.11 Å [TlO₂Cl₄ octahedron, angles 74 to 106°]", "I": "2 O at 1.80 Å (101° apart) and 2 Cl at 2.55 Å", "Cl": "1 I at 2.55 Å and 2 Tl at 3.11 Å", "O": "1 I at 1.80 Å and 1 Tl at 2.69 Å (I–O–Tl 140°)"}, "shortest_distances_of_other_pairs_Å": {"Tl–Tl": 3.77}, "lowest_mixture_of_other_formulas": [{"formula": "Tl(IO3)3", "space_group": "R-3", "share_of_atoms": 0.481, "formation_energy_eV_per_atom": -0.44, "structure_is_from": "the Materials Project"}, {"formula": "TlCl3", "space_group": "C2/m", "share_of_atoms": 0.37, "formation_energy_eV_per_atom": -0.939, "structure_is_from": "the Materials Project"}, {"formula": "Tl2Cl3", "space_group": "Pnma", "share_of_atoms": 0.093, "formation_energy_eV_per_atom": -1.147, "structure_is_from": "the Materials Project"}, {"formula": "I2", "share_of_atoms": 0.056}], "energy_above_that_mixture_meV_per_atom": 117}, "notes_on_the_results": {"notes": ["Through its 4 Cl and 2 O, Tl shares edges with 2 Tl, and corners with 6 I. Through its 2 Cl and 2 O, I shares corners with 6 Tl.", "The strongest bonds, judged by their lengths, form chains, and the shortest contact between those is I–O at 2.86 Å.", "The formation energy is relative to hcp Tl, solid I₂, Cl₂ molecules and O₂ molecules.", "No moments survive from a start with parallel spins.", "The band gap is indirect, from a point near k = (0, 0, 0.21) to a point near k = (0.5, 0, 0). The least direct gap lies at the zone-boundary point k = (0.5, 0.5, 0). Here k is in the reciprocal axes of the conventional cell."]}, "run_times": {"relaxation_and_ground_state": ["The learned potential PET-MAD, first guess at the structure, which DFT may not use (12 atoms): 12 s on 4 vCPUs (AMD EPYC).", "Our DFT code, r²SCAN+rVV10 single point, 2 runs (12 atoms): 4 s (3×3×3 k-mesh) and 9 s (32 k-points, spin-polarised) on 4 vCPUs (AMD EPYC).", "Our DFT code, r²SCAN+rVV10 relaxation (12 atoms, 32 k-points, 8 steps): 18 s on 4 vCPUs (AMD EPYC).", "Our DFT code, r²SCAN+rVV10 relaxation (12 atoms, 128 k-points, 2 steps): 6 s on 16 vCPUs (AMD EPYC).", "Our DFT code, r²SCAN+rVV10 single point with band energies (12 atoms, 36 k-points, bands at 54 k-points): 6 s on 16 vCPUs (Intel Xeon).", "Our DFT code, r²SCAN+rVV10 single point with band energies (12 atoms, 36 k-points, bands at 33 k-points): 8 s on 4 vCPUs (AMD EPYC).", "Our DFT code, r²SCAN+rVV10+SOC single point with band energies (12 atoms, 3×3×3 k-mesh, bands at 13 k-points): 5 s on 16 vCPUs (AMD EPYC).", "Together these used 7.9 vCPU-minutes."]}}